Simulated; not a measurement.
{"formula": "NbPdCu", "space_group": "I4mm", "property": "Bader charges", "method": {"name": "r²SCAN, with Bader's analysis of the density", "program": "our DFT code", "known_error": "In our tests on over 100 crystals, our DFT code's and VASP's mean charges of an element differed by 0.01 e in the median, and by about 0.3 e at most, in perchlorates, where our DFT code's match a calculation with all the electrons."}, "notes": ["A Bader charge is not an oxidation state: in a salt it's usually smaller, and in an alloy it also counts how the atoms share the space.", "Our own script averages the atoms' charges, and gives any maximum of the density on a bond between two like atoms of a non-metal or metalloid to those atoms.", "Electrons between the atoms, as in an electride, count as an atom's unless the density has a maximum there."], "values": {"mean_charges_e": {"Nb": 0.85, "Pd": -0.6, "Cu": -0.25}, "mean_basin_volumes_Å3": {"Nb": 14.6, "Pd": 16.6, "Cu": 12.9}}, "structure": {"cell": {"a": 2.78, "c": 11.415}, "sites": [["Nb", "2a", 0, 0, 0], ["Pd", "2a", 0, 0, 0.3212], ["Cu", "2a", 0, 0, 0.6678]], "relaxed_in": "r²SCAN", "starting_structure": "a calculated one from the Alexandria database"}, "ground_state": {"method": "r²SCAN", "program": "our DFT code", "energy_above_hull_meV_per_atom": 94, "magnetic_order": "none"}, "run_times": {"this_property": ["Our DFT code, r²SCAN single point with Bader charges (3 atoms, 4,608 k-points): 37 s on 4 vCPUs (Intel Xeon)."]}}